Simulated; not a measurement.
{"formula": "Ti4RhPd3", "space_group": "P4/mmm", "property": "relaxed structure and formation energy", "method": {"name": "r²SCAN", "program": "dft", "known_error": "On alloys and other crystals with few anions or none in our tests, it missed measured formation enthalpies by 0.05 eV per atom and volumes by 1.5% on average. Its competing phases and elements may have used any of our builds. Put on one zero, their energies agreed within 0.13 meV per atom in nine of ten, but about one magnetic run in fifty ended in another state."}, "notes": ["A learned potential took the relaxation's first steps, and DFT finished it. No distortion of lower symmetry was looked for, except any that an order of spins or orbitals brings, so the crystal may be unstable against one.", "The hull is built from a list of measured and predicted phases of these elements, in the same method. Most of those were relaxed by a learned potential and then loosely by DFT, which in a few left the potential's cell as it was.", "In our tests the cohesive energies of 22 transition metals missed by 0.4 eV per atom on average, and a compound carries its elements' errors in proportion.", "The states at the Fermi level are averaged over about 0.1 eV.", "A label such as Ti1 counts that element's sites, in the structure's order.", "The formation energy is relative to ω-Ti (lower in r²SCAN than its usual form), fcc Rh and fcc Pd (ferromagnetic in r²SCAN, unlike the real metal; the moments lower that metal by about 10 meV per Pd atom).", "Our list of phases has no other structure of this formula, so none was compared.", "r²SCAN can give a metal moments that are too large, or that the real one lacks, and can choose the wrong order."], "values": {"formation_energy_eV_per_atom": -0.603, "energy_above_hull_meV_per_atom": 31, "cohesive_energy_eV_per_atom": 5.16, "band_gap_eV": 0.0, "states_at_fermi_level_per_eV_per_atom": 0.85, "unenhanced_sommerfeld_coefficient_mJ_per_K2_per_mol_of_atoms": 2.01, "density_g_per_cm3": 8.33, "volume_Å3_per_atom": 15.29, "magnetic_order": "antiferromagnetic", "kind_of_order_is_decided_in_this_method": true, "net_moment_μB_per_formula_unit": 0.0, "dimensions_of_bonding": 3, "is_polar": false, "nearest_neighbours_Å": {"Ti–Rh": 2.68, "Ti–Pd": 2.77}, "neighbours": {"Ti1": "4 Rh at 2.68 Å, 4 Pd at 2.78 Å and 4 Ti at 2.86 Å [cuboctahedron]", "Ti2": "8 Pd (4 at 2.77 and 4 at 2.79 Å) and 4 Ti at 2.86 Å [cuboctahedron]", "Rh": "8 Ti at 2.68 Å and 4 Rh at 2.86 Å [cuboctahedron]", "Pd1": "8 Ti at 2.77 Å and 4 Pd at 2.86 Å [cuboctahedron]", "Pd2": "8 Ti (4 at 2.78 and 4 at 2.79 Å) and 4 Pd at 2.86 Å [cuboctahedron]"}, "shortest_distances_of_other_pairs_Å": {"Rh–Pd": 3.67}, "lowest_mixture_of_other_formulas": [{"formula": "Ti2Pd3", "space_group": "Cmcm", "share_of_atoms": 0.625, "formation_energy_eV_per_atom": -0.616, "structure_is_from": "the Materials Project"}, {"formula": "Ti2Rh", "space_group": "I4/mmm", "share_of_atoms": 0.375, "formation_energy_eV_per_atom": -0.667, "structure_is_from": "the Materials Project"}], "energy_above_that_mixture_meV_per_atom": 31}, "structure": {"cell": {"a": 2.859, "c": 14.962}, "sites": [["Ti", "2g", 0, 0, 0.1172], ["Ti", "2g", 0, 0, 0.3733], ["Rh", "1c", 0.5, 0.5, 0], ["Pd", "1d", 0.5, 0.5, 0.5], ["Pd", "2h", 0.5, 0.5, 0.2452]], "relaxed_in": "r²SCAN", "before_relaxation": {"source": "a calculated one from the Alexandria database", "space_group": "P4/mmm", "cell": {"a": 2.871, "c": 15.044}, "sites": [["Ti", "2g", 0, 0, 0.1172], ["Ti", "2g", 0, 0, 0.3732], ["Rh", "1c", 0.5, 0.5, 0], ["Pd", "1d", 0.5, 0.5, 0.5], ["Pd", "2h", 0.5, 0.5, 0.2456]]}}, "run_times": {"relaxation_and_ground_state": ["The learned potential PET-MAD, first guess at the structure, which DFT may not use (8 atoms): 9 s on 4 vCPUs (Intel Xeon).", "r²SCAN single point, 17 runs: from 5 s (8 atoms, 72 k-points, spin-polarised) to 54 s (8 atoms, 864 k-points, spin-polarised) on 4 vCPUs (AMD EPYC), summing to 6.8 min.", "r²SCAN single point, 8 runs (16 atoms, 200 k-points, spin-polarised, light settings): 16 to 27 s each on 16 vCPUs (AMD EPYC), summing to 2.9 min.", "r²SCAN relaxation, 3 runs (8 atoms, spin-polarised): from 7 s (324 k-points, 5 steps) to 25 s (864 k-points, 4 steps) on 16 vCPUs (AMD EPYC), summing to 56 s.", "r²SCAN single point, 4 runs (16 atoms, 200 k-points, spin-polarised, light settings): 41 to 53 s each on 16 vCPUs (AMD EPYC), summing to 3.2 min.", "r²SCAN single point, 4 runs (16 atoms, 196 k-points, spin-polarised, light settings): 64 s to 3.6 min each on 4 vCPUs (AMD EPYC), summing to 9.1 min.", "r²SCAN single point with band energies (8 atoms, 864 k-points, bands at 175 k-points, spin-polarised): 29 s on 16 vCPUs (AMD EPYC).", "Together these used 3.1 vCPU-hours."]}}